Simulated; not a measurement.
{"formula": "BaRuSn4", "space_group": "I4/mcm", "property": "relaxed structure and formation energy", "method": {"name": "r²SCAN", "program": "dft", "known_error": "On alloys and other crystals with few anions or none in our tests, it missed measured formation enthalpies by 0.05 eV per atom and volumes by 1.5% on average. Its competing phases and elements may have used any of our builds. Put on one zero, their energies agreed within 0.13 meV per atom in nine of ten, but about one magnetic run in fifty ended in another state."}, "notes": ["A learned potential took the relaxation's first steps, and DFT finished it. No distortion of lower symmetry was looked for, except any that an order of spins or orbitals brings, so the crystal may be unstable against one.", "The values with spin–orbit coupling rest on a further run, with no atom moved. All the others leave it out.", "The hull is built from a list of measured and predicted phases of these elements, in the same method. Most of those were relaxed by a learned potential and then loosely by DFT, which in a few left the potential's cell as it was.", "In our tests the cohesive energies of 22 transition metals missed by 0.4 eV per atom on average, and a compound carries its elements' errors in proportion.", "The states at the Fermi level are averaged over about 0.1 eV.", "The formation energy is relative to bcc Ba, hcp Ru and grey Sn.", "Our list of phases has no other structure of this formula, so none was compared.", "r²SCAN puts grey tin, the reference for Sn, about 0.1 eV per atom too far below white tin, the metal (against the real difference in Mehl et al., arXiv:2010.07168). So a metal's formation energy can be about 0.1 eV too high for each Sn atom, as our fit to measured intermetallics also finds, with a wide scatter. That changes its energy above the hull only where elemental Sn is a competing phase."], "structure": {"cell": {"a": 6.78, "c": 14.955}, "sites": [["Ba", "4c", 0, 0, 0], ["Ru", "4a", 0, 0, 0.25], ["Sn", "16l", 0.1591, 0.6591, 0.1709]], "relaxed_in": "r²SCAN", "before_relaxation": {"source": "a guess, made by putting other elements into another crystal's structure, and relaxing or resizing it with learned potentials", "space_group": "I4/mcm", "cell": {"a": 6.76, "c": 14.919}, "sites": [["Ba", "4c", 0, 0, 0], ["Ru", "4a", 0, 0, 0.25], ["Sn", "16l", 0.1606, 0.6606, 0.1703]]}}, "values": {"formation_energy_eV_per_atom": -0.327, "energy_above_hull_meV_per_atom": 101, "cohesive_energy_eV_per_atom": 3.89, "band_gap_eV": 0.0, "states_at_fermi_level_per_eV_per_atom": 0.24, "unenhanced_sommerfeld_coefficient_mJ_per_K2_per_mol_of_atoms": 0.55, "density_g_per_cm3": 6.89, "volume_Å3_per_atom": 28.64, "magnetic_order": "none", "formation_energy_with_spin_orbit_eV_per_atom": -0.326, "band_gap_with_spin_orbit_eV": 0.0, "states_at_fermi_level_with_spin_orbit_per_eV_per_atom": 0.22, "dimensions_of_bonding": 3, "is_polar": false, "nearest_neighbours_Å": {"Ru–Sn": 2.81, "Ba–Sn": 3.61}, "neighbours": {"Ba": "8 Sn at 3.61 Å and 2 Ru at 3.74 Å", "Ru": "8 Sn at 2.81 Å and 2 Ba at 3.74 Å", "Sn": "2 Ru at 2.81 Å, 8 Sn (4 at 2.94 to 3.20 and 4 at 3.61 Å) and 2 Ba at 3.61 Å"}, "lowest_mixture_of_other_formulas": [{"formula": "BaSn2", "space_group": "P-3m1", "share_of_atoms": 0.5, "formation_energy_eV_per_atom": -0.696, "structure_is_from": "the Materials Project"}, {"formula": "Ru3Sn7", "space_group": "Im-3m", "share_of_atoms": 0.333, "formation_energy_eV_per_atom": -0.166, "structure_is_from": "the Materials Project"}, {"formula": "Ru2Sn3", "space_group": "P-4c2", "share_of_atoms": 0.167, "formation_energy_eV_per_atom": -0.151, "structure_is_from": "the Materials Project"}], "energy_above_that_mixture_meV_per_atom": 101}, "notes_on_the_results": {"notes": ["The relaxed crystal is itself among the listed phases, one built by analogy with a form of MgRuSn₄.", "No lower state came from starting with parallel or opposed spins.", "It has no gap, as the valence and conduction bands overlap, by at least 0.45 eV.", "With spin–orbit coupling it has no gap, as the valence and conduction bands overlap by at least 0.45 eV. Without it there is none, as they overlap by at least 0.45 eV. The two overlaps come from different k-points, so a change in them needn't all be the coupling's."]}, "run_times": {"relaxation_and_ground_state": ["The learned potential PET-MAD, first guess at the structure, which DFT may not use (12 atoms): 12 s on 4 vCPUs (AMD EPYC).", "r²SCAN single point, 7 runs (12 atoms): from 15 s (128 k-points, light settings) to 42 s (147 k-points, spin-polarised, light settings) on 4 vCPUs (Intel Xeon), summing to 3.4 min.", "r²SCAN single point, 4 runs (24 atoms, 64 k-points, spin-polarised, light settings): 11 to 28 s each on 16 vCPUs, summing to 82 s.", "r²SCAN relaxation (12 atoms, 147 k-points, 4 steps): 13 s on 16 vCPUs (Intel Xeon).", "r²SCAN single point with band energies, 2 runs (12 atoms, 147 k-points): 20 s (bands at 70 k-points) and 36 s (bands at 212 k-points) on 16 vCPUs (Intel Xeon).", "r²SCAN single point with band energies (12 atoms, 147 k-points, bands at 20 k-points): 64 s on 4 vCPUs (Intel Xeon).", "r²SCAN single point with density of states (12 atoms, 75 k-points, 600-point k-mesh for the density of states): 16 s on 16 vCPUs (Intel Xeon).", "r²SCAN+SOC single point with density of states (12 atoms, 75 k-points, 600-point k-mesh for the density of states): 46 s on 16 vCPUs (Intel Xeon).", "r²SCAN+SOC single point with band energies (12 atoms, 75 k-points, bands at 11 k-points): 19 s on 16 vCPUs (Intel Xeon).", "Together these used 81 vCPU-minutes."]}}